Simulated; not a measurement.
{"series": "HCl* → Cl* + H* on PtSi(011)", "what_changes": "the layer that covers the face", "about": "These values are gathered from the members' own records, and the series may have further members that aren't given here. A pair of members is compared in the methods that have both. The methods disagree on it if two put it in opposite orders, each by more than any stated margin, and it's otherwise too close to tell if one is within that margin. Signs are counted likewise. A percentage is null where the mean size is within the margin. Agreement between methods doesn't show that they're right.", "quantities": [{"quantity": "the top above the free molecule, in eV", "methods_and_checks": ["Plane-wave PAW DFT. rev-vdW-DF2 made the structures and vibrations, from starts that learned potentials proposed, and r²SCAN+rVV10, optB88-vdW and RPBE are single points on those structures. optB88-vdW is close kin to rev-vdW-DF2, so their agreement shows little. RPBE has no dispersion, so it binds large fragments too weakly, to the slab and to each other. A star marks what is adsorbed. Energies are electronic, with no zero-point energy unless they say so. PET-MAD ran with D3 dispersion. A covered cell keeps its whole layer, and no barrier to getting through that is counted. Against 15 barriers of small molecules on Ru, Rh, Ir and NiAl, derived from measurements (three are those of functionals that match molecular beams, one of them RPBE), the mean absolute error was 0.41 eV (46% of the mean size) in rev-vdW-DF2, 0.50 (55%) in r²SCAN+rVV10, 0.35 (39%) in optB88-vdW and 0.16 (18%) in RPBE. On average rev-vdW-DF2 put the 7 from the gas 0.56 eV (77%) too low, the 5 splittings on the surface 0.29 eV (31%) too low and the 3 recombinations 0.28 eV (22%) too high. In rev-vdW-DF2, 29 differences between them of over 0.2 eV (0.87 on average) were 58% off, and 86% had the right sign. So rev-vdW-DF2 missed our pass mark (0.2 eV and 25%, with differences under 50% off and 85% right in sign). RPBE met it. Trends between faces are barely tested. No measured case had a halogen, a precursor or a large ligand, or was on Mo or a silicide. That check is of clean faces. Among spectators only two values were checked, water's binding among O on Ru and CO's barrier to burning among O on Rh (with 0.44 of a layer, against the measured 0.5), and the mean absolute error was 0.18 eV (20% of the mean size) in rev-vdW-DF2, 0.33 (37%) in r²SCAN+rVV10, 0.18 (21%) in optB88-vdW and 0.27 (30%) in RPBE. These are too few for a pass."], "members": [{"member": "none", "rev-vdW-DF2": -0.11, "r²SCAN+rVV10": -0.15, "optB88-vdW": -0.1, "RPBE": 0.2}, {"member": "Cl*, 10 in the cell, or 6.3 a nm²", "note": "Its own record lists doubts.", "rev-vdW-DF2": 0.52, "r²SCAN+rVV10": 0.52, "optB88-vdW": 0.5, "RPBE": 1.34}, {"member": "Pt*, 12 in the cell, or 7.6 a nm²", "note": "Its own record lists doubts. ", "rev-vdW-DF2": -0.31, "r²SCAN+rVV10": -0.32, "optB88-vdW": -0.39, "RPBE": 0.19}, {"member": "F*, 16 in the cell, or 10.1 a nm²", "note": "The saddle's mode hardly changes the reacting Cl–H distance, so it's mainly another motion, such as a turn, a slide or an approach to the slab. Its own record lists doubts. ", "r²SCAN+rVV10": 0.33, "optB88-vdW": 0.36, "RPBE": 1.02}, {"member": "Si*, 16 in the cell, or 10.1 a nm²", "rev-vdW-DF2": -0.29, "r²SCAN+rVV10": -0.27, "optB88-vdW": -0.32, "RPBE": 0.15}]}]}